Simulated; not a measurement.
{"material": "amorphous SiO₂/largely crystalline HfO₂ with an oxide layer of 75% Rb and 25% Nb", "family": "dipole layers between amorphous silica and largely crystalline hafnia", "design": {"dopant": "Nb", "codopant": "Rb", "share": 75}, "added_cations_1e14_per_cm2": {"Nb": 1.81, "Rb": 5.44}, "method": "Learned potentials made this structure. NEP89 quenched the two films, and PET-MAD relaxed them, and then, with every mass set to 25 u, melted the middle of the stack at 5000 K, held it at 3200 K for 4.5 ps, cooled it to 1400 K in 9 ps and then to 100 K, and relaxed it. r²SCAN at 500 eV (PAW, Γ point, dipole correction) then relaxed it for up to 12 steps, towards 0.12 eV/Å. Atoms tagged 0 stayed where the potentials put them, and those tagged 2 moved as one body. The undoped stacks' and crystalline oxides' values were calculated beforehand in the DFT code, with the same PAW files. A threshold shift is the vacuum step of a blank, which is the same stack with a layer of HfO₂, less this stack's.", "check_against_measurements": "This method missed its check: for six elements, differences between mean shifts were 0.32 V off, where 0.25 was allowed and predicting no change gives 0.44. That supports a large change's direction, and not its size. The other quantities are unchecked. No measured shift was compared for Nb. No measured shift was compared for Rb.", "limits": "There is no silicon channel, gate metal or fixed charge, and the layer was put at the interface by hand. The potentials have no explicit long-range electrostatics. PET-MAD's energies favour large dipoles more than r²SCAN's do, so it probably exaggerates differences between layers. The slab's free faces can set its gap. The melt's height is fixed by an assumed volume for each oxide, which the added thickness mostly repeats.", "note": "This is one small glass. Its step scatters from glass to glass by 0.6 to 1.2 V, depending on the layer, so only the mean of many is a prediction. A state's shares are as the DFT code divides it among the atoms, and another division would give other shares.", "zero_of_the_shifts": "The blank only adds HfO₂ to HfO₂, which should shift nothing, yet its vacuum step lies 0.26 ± 0.05 V from that of the stack with no layer, for an unknown cause. So the zero of these shifts is unsure by about that much, and those from the blank were mostly more negative than the measured ones.", "threshold_shift_of_all_cells_V": {"mean": -1.664, "standard_error": 0.115, "cells": 126, "mean_from_the_stack_with_no_layer": -1.396}, "r2SCAN": {"vacuum_step_hafnia_less_silica_eV": -0.652, "slab_gap_eV": 3.277, "highest_filled_state_shares": {"O": 0.91, "Si": 0.0, "Hf": 0.07, "Rb": 0.02, "Nb": 0.0}, "lowest_empty_state_shares": {"O": 0.33, "Si": 0.0, "Hf": 0.07, "Rb": 0.0, "Nb": 0.6}, "threshold_shift_V": -0.94, "largest_force_left_eV_per_angstrom": 0.055, "dopants": {"Nb": {"effective_coordination_number": 5.3, "oxygen_bond_angstrom": 1.965, "share_of_its_oxygens_on_Si": 0.17, "share_of_its_oxygens_on_Hf": 0.83}, "Rb": {"effective_coordination_number": 5.3, "oxygen_bond_angstrom": 2.952, "share_of_its_oxygens_on_Si": 0.48, "share_of_its_oxygens_on_Hf": 0.52}}, "Si_O_Si_bridges": 48, "oxygens_on_one_Si": 2, "O_O_bonds": 0}, "structure_from_the_learned_potentials": {"cell_angstrom": [10.5, 10.5, 29.0], "elements": "O O O Si O Si O Si O O O Si Si O Si O Si O O Si O O O Si Si O O O Si Si O Si O Si O Si O Si O Si O O Si O Si O O O O Si O O O O O O O O O O Si O Si O Si O O O O O Si O O O O O Hf O Hf Hf Hf Hf O O O O Hf O O Hf O O Hf O O Hf O O Hf O O O Hf O O O O Hf O Hf Hf O O O Hf O Hf O Hf O Hf O O Hf O O O O O O O O O O Hf Hf O Hf O Hf O O Hf O O Rb Nb O O Rb Rb Rb O Rb O Nb O O O Rb", "tags": "0001011001011100000101101101110001101010100110110100101011000011010100011111211122112121222222122211211121212212221112121112222121121121221221121111111111111111", "positions_angstrom": [[5.747, 2.725, 7.452], [1.735, 3.892, 5.483], [0.318, 4.396, 7.63], [6.267, 3.052, 8.966], [6.294, 5.914, 7.312], [4.838, 3.756, 11.729], [1.198, 3.855, 10.18], [0.259, 4.372, 6.002], [9.318, 0.576, 5.222], [8.224, 5.593, 12.069], [5.131, 6.697, 5.216], [9.855, 8.791, 11.055], [0.627, 4.942, 9.155], [0.657, 2.131, 11.958], [8.843, 1.992, 5.882], [10.344, 5.91, 5.599], [7.461, 5.685, 8.414], [9.013, 8.357, 5.861], [1.593, 8.544, 7.586], [6.777, 9.001, 10.827], [6.5, 4.325, 5.261], [5.698, 8.958, 9.604], [10.173, 10.142, 11.933], [5.953, 2.95, 5.863], [1.641, 7.916, 9.06], [6.529, 7.737, 11.856], [3.918, 0.04, 8.448], [9.812, 5.561, 9.977], [9.793, 5.827, 11.58], [4.299, 8.959, 8.783], [9.634, 3.344, 5.392], [9.035, 6.769, 6.063], [1.346, 0.962, 8.254], [1.544, 3.622, 11.94], [2.413, 4.085, 16.374], [6.416, 5.857, 5.682], [0.474, 8.635, 9.91], [2.049, 9.017, 6.103], [6.907, 1.723, 9.697], [10.226, 0.905, 8.285], [7.075, 6.424, 9.789], [4.352, 7.884, 7.555], [3.193, 3.701, 6.211], [1.574, 6.306, 9.046], [6.851, 6.186, 11.37], [0.735, 9.336, 5.246], [3.077, 8.395, 9.747], [5.6, 5.287, 11.777], [9.304, 1.963, 7.451], [6.948, 1.473, 11.299], [8.743, 6.346, 7.636], [9.842, 10.011, 7.558], [2.018, 3.479, 13.624], [4.4, 3.028, 5.298], [8.357, 8.927, 10.423], [3.531, 5.275, 6.692], [5.168, 3.621, 9.99], [5.874, 2.417, 12.061], [7.236, 1.981, 5.547], [2.794, 10.474, 6.21], [9.833, 9.723, 5.958], [7.792, 6.409, 5.108], [9.949, 1.208, 11.416], [8.461, 1.712, 11.917], [3.943, 6.858, 6.318], [9.826, 1.062, 9.822], [7.516, 4.09, 8.731], [10.01, 7.431, 11.954], [2.828, 7.73, 5.505], [3.059, 2.506, 7.333], [2.815, 0.906, 7.563], [6.536, 10.411, 11.598], [4.188, 4.99, 18.828], [0.383, 3.058, 18.318], [2.232, 0.315, 20.002], [9.121, 4.598, 16.501], [0.394, 5.59, 23.462], [0.5, 0.198, 18.179], [8.922, 4.004, 18.264], [0.34, 1.507, 19.742], [2.145, 8.254, 22.357], [7.393, 5.591, 23.462], [0.377, 8.081, 18.203], [7.268, 10.449, 18.274], [7.394, 6.843, 21.878], [5.531, 0.154, 20.06], [9.143, 8.254, 22.36], [3.926, 10.472, 18.201], [7.391, 4.119, 22.074], [5.64, 3.003, 22.364], [0.392, 9.369, 22.074], [9.142, 4.443, 23.889], [7.394, 0.338, 23.468], [7.391, 1.592, 21.886], [9.211, 9.593, 16.273], [0.393, 0.337, 23.468], [5.648, 9.691, 23.889], [2.143, 4.441, 23.891], [2.302, 3.878, 18.416], [2.204, 2.81, 20.232], [7.396, 9.372, 22.07], [5.603, 2.697, 20.146], [7.54, 6.746, 19.688], [4.62, 3.927, 13.502], [5.638, 1.635, 23.84], [7.476, 7.947, 18.137], [2.141, 6.883, 23.829], [0.336, 6.912, 19.795], [5.643, 6.886, 23.832], [3.892, 5.59, 23.46], [5.599, 3.676, 18.151], [3.89, 4.117, 22.072], [9.141, 9.689, 23.892], [9.145, 1.633, 23.84], [2.095, 9.383, 18.356], [9.115, 8.036, 20.265], [5.661, 9.209, 18.354], [2.14, 1.631, 23.842], [9.145, 9.452, 18.12], [5.64, 4.445, 23.886], [3.846, 9.979, 15.515], [6.973, 5.093, 18.695], [2.195, 9.38, 16.362], [2.141, 3.0, 22.366], [0.393, 6.842, 21.876], [3.893, 6.843, 21.876], [2.146, 9.688, 23.887], [7.397, 2.596, 18.099], [9.145, 6.884, 23.834], [9.175, 0.307, 19.865], [2.127, 8.044, 20.241], [0.393, 1.59, 21.884], [1.827, 5.645, 19.264], [5.643, 7.679, 20.096], [9.141, 3.002, 22.365], [3.721, 6.717, 19.711], [3.89, 1.592, 21.884], [5.646, 8.254, 22.357], [9.358, 5.615, 19.437], [3.895, 0.338, 23.467], [3.898, 9.37, 22.073], [9.082, 2.777, 20.228], [7.412, 1.334, 19.754], [0.393, 4.117, 22.074], [3.835, 2.463, 18.278], [0.336, 1.231, 15.613], [3.522, 3.333, 14.951], [3.792, 7.944, 18.232], [3.195, 3.629, 11.487], [3.31, 6.914, 12.533], [0.606, 6.479, 15.844], [7.446, 8.066, 15.052], [5.478, 9.273, 16.379], [3.3, 0.529, 11.917], [5.099, 3.695, 16.198], [3.925, 1.226, 19.769], [3.566, 1.476, 15.045], [3.796, 9.186, 13.822], [0.446, 4.958, 12.321], [7.385, 3.708, 14.532]]}, "structure_after_r2SCAN": {"cell_angstrom": [10.5, 10.5, 29.0], "elements": "O O O Si O Si O Si O O O Si Si O Si O Si O O Si O O O Si Si O O O Si Si O Si O Si O Si O Si O Si O O Si O Si O O O O Si O O O O O O O O O O Si O Si O Si O O O O O Si O O O O O Hf O Hf Hf Hf Hf O O O O Hf O O Hf O O Hf O O Hf O O Hf O O O Hf O O O O Hf O Hf Hf O O O Hf O Hf O Hf O Hf O O Hf O O O O O O O O O O Hf Hf O Hf O Hf O O Hf O O Rb Nb O O Rb Rb Rb O Rb O Nb O O O Rb", "tags": "0001011001011100000101101101110001101010100110110100101011000011010100011111211122112121222222122211211121212212221112121112222121121121221221121111111111111111", "positions_angstrom": [[5.747, 2.725, 7.452], [1.735, 3.892, 5.483], [0.318, 4.396, 7.63], [6.26, 3.056, 8.955], [6.294, 5.914, 7.312], [4.718, 3.742, 11.634], [1.053, 3.828, 10.098], [0.259, 4.372, 6.002], [9.318, 0.576, 5.222], [8.123, 5.553, 12.008], [5.131, 6.697, 5.216], [9.784, 8.792, 11.037], [0.545, 4.982, 9.133], [0.556, 2.121, 11.863], [8.843, 1.992, 5.882], [10.344, 5.91, 5.599], [7.461, 5.685, 8.414], [9.013, 8.357, 5.861], [1.593, 8.544, 7.586], [6.732, 8.985, 10.816], [6.5, 4.325, 5.261], [5.674, 8.946, 9.583], [10.074, 10.137, 11.927], [5.953, 2.95, 5.863], [1.606, 7.936, 9.071], [6.472, 7.72, 11.832], [3.918, 0.04, 8.448], [9.712, 5.601, 9.907], [9.676, 5.834, 11.519], [4.278, 8.951, 8.782], [9.634, 3.344, 5.392], [9.035, 6.769, 6.063], [1.346, 0.962, 8.254], [1.433, 3.618, 11.798], [2.107, 4.028, 16.052], [6.416, 5.857, 5.682], [0.44, 8.658, 9.915], [2.049, 9.017, 6.103], [6.87, 1.703, 9.654], [10.226, 0.905, 8.285], [7.023, 6.435, 9.758], [4.352, 7.884, 7.555], [3.193, 3.701, 6.211], [1.519, 6.325, 9.066], [6.755, 6.171, 11.33], [0.735, 9.336, 5.246], [3.048, 8.398, 9.733], [5.494, 5.279, 11.693], [9.304, 1.963, 7.451], [6.863, 1.448, 11.256], [8.743, 6.346, 7.636], [9.842, 10.011, 7.558], [1.855, 3.5, 13.431], [4.4, 3.028, 5.298], [8.301, 8.924, 10.376], [3.531, 5.275, 6.692], [5.122, 3.628, 9.914], [5.758, 2.384, 11.961], [7.236, 1.981, 5.547], [2.794, 10.474, 6.21], [9.833, 9.723, 5.958], [7.792, 6.409, 5.108], [9.848, 1.189, 11.383], [8.371, 1.711, 11.88], [3.943, 6.858, 6.318], [9.761, 1.013, 9.795], [7.516, 4.09, 8.731], [9.898, 7.425, 11.918], [2.828, 7.73, 5.505], [3.059, 2.506, 7.333], [2.815, 0.906, 7.563], [6.48, 10.393, 11.574], [3.741, 4.81, 18.519], [-0.048, 2.906, 17.883], [1.779, 0.128, 19.512], [8.731, 4.539, 16.135], [-0.071, 5.408, 22.998], [0.056, 0.049, 17.679], [8.51, 3.863, 17.867], [-0.103, 1.335, 19.268], [1.68, 8.072, 21.894], [6.928, 5.408, 22.998], [-0.088, 7.923, 17.709], [6.798, 10.293, 17.808], [6.929, 6.66, 21.415], [5.061, -0.021, 19.6], [8.678, 8.071, 21.896], [3.484, 10.308, 17.697], [6.926, 3.936, 21.611], [5.175, 2.821, 21.9], [-0.073, 9.187, 21.611], [8.676, 4.26, 23.426], [6.929, 0.156, 23.004], [6.926, 1.41, 21.423], [8.7, 9.452, 15.78], [-0.072, 0.155, 23.005], [5.183, 9.509, 23.426], [1.678, 4.258, 23.428], [1.866, 3.736, 18.029], [1.751, 2.613, 19.783], [6.931, 9.189, 21.607], [5.162, 2.508, 19.718], [7.102, 6.609, 19.258], [4.447, 3.884, 13.336], [5.173, 1.452, 23.377], [7.041, 7.783, 17.686], [1.676, 6.7, 23.366], [-0.122, 6.783, 19.33], [5.178, 6.703, 23.368], [3.427, 5.408, 22.996], [5.193, 3.549, 17.854], [3.424, 3.935, 21.608], [8.676, 9.507, 23.429], [8.68, 1.45, 23.377], [1.635, 9.215, 17.86], [8.667, 7.898, 19.801], [5.217, 9.028, 17.903], [1.675, 1.448, 23.379], [8.688, 9.304, 17.624], [5.175, 4.262, 23.422], [3.477, 9.854, 15.12], [6.557, 4.945, 18.312], [1.776, 9.22, 15.868], [1.676, 2.818, 21.903], [-0.072, 6.66, 21.413], [3.428, 6.661, 21.413], [1.68, 9.506, 23.424], [6.978, 2.452, 17.67], [8.68, 6.701, 23.37], [8.732, 0.14, 19.372], [1.657, 7.904, 19.769], [-0.072, 1.408, 21.421], [1.367, 5.523, 18.782], [5.184, 7.534, 19.627], [8.676, 2.82, 21.902], [3.251, 6.579, 19.263], [3.425, 1.409, 21.421], [5.181, 8.072, 21.894], [8.913, 5.465, 19.044], [3.43, 0.155, 23.004], [3.432, 9.188, 21.61], [8.637, 2.598, 19.773], [6.97, 1.155, 19.295], [-0.072, 3.935, 21.611], [3.402, 2.303, 17.844], [-0.001, 0.875, 15.035], [3.291, 3.238, 14.732], [3.324, 7.768, 17.757], [3.083, 3.612, 11.3], [3.119, 6.766, 12.424], [0.297, 6.25, 15.34], [7.036, 7.534, 14.846], [5.067, 9.012, 15.931], [3.164, 0.554, 11.557], [4.814, 3.643, 15.911], [3.467, 1.047, 19.303], [3.297, 1.38, 14.742], [3.434, 9.176, 13.381], [0.349, 4.974, 12.206], [7.11, 3.219, 14.417]]}, "run_times": ["melt and quench of 2 cells with the learned potential PET-MAD, 64 runs (160 atoms): 2,134 to 6,205 s each on 4 vCPUs (AMD EPYC, Intel Xeon).", "r²SCAN relaxation, 126 runs (160 atoms): 122 to 906 s each on 16 vCPUs (AMD EPYC, Intel Xeon).", "HSE06 single point, 4 runs (160 atoms): 405 to 897 s each on 16 vCPUs (AMD EPYC, Intel Xeon)."]}